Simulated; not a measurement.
{"formula": "MgSO4·5H2O", "space_group": "P-1", "property": "band gap under pressure", "method": {"name": "r²SCAN+rVV10, from cells of slightly less and more volume with the shape and atoms relaxed, at 0 K", "program": "dft", "known_error": "In our tests of r²SCAN on nine mostly stiff crystals without moments, the gap's dE/d ln V was on average 1.0 eV from the measured one and its dE/dP 7 meV per GPa, though a soft crystal's error per GPa can be many times that."}, "notes": ["Its molecules, chains or layers are only weakly bound to one another, so the modulus, and any slope per GPa, is rough.", "The remaining notes are on the crystal's structure and ground state.", "The gap in r²SCAN+rVV10 is typically 20 to 30% too narrow, by our tests."], "caution": "The crystal's structure or ground state is in some doubt; see the notes after the results.", "values": {"gap_slope_with_pressure_meV_per_GPa": 138, "gap_slope_with_log_volume_eV": -3.18, "least_direct_gap_slope_with_log_volume_eV": -3.18, "hydrostatic_bulk_modulus_GPa": 23.0}, "structure": {"cell": {"a": 5.488, "b": 6.603, "c": 10.523, "alpha": 69.03, "beta": 82.24, "gamma": 78.84}, "sites": [["Mg", "1a", 0, 0, 0], ["Mg", "1b", 0, 0, 0.5], ["H", "2i", -0.0207, 0.4082, 0.348], ["H", "2i", 0.1946, 0.249, 0.5799], ["H", "2i", 0.1574, 0.8182, 0.7942], ["H", "2i", 0.2177, 0.3186, 0.9841], ["H", "2i", 0.2931, 0.6208, 0.6383], ["H", "2i", 0.2618, 0.3068, 0.8351], ["H", "2i", 0.1712, 0.4849, 0.1277], ["H", "2i", 0.4306, 0.0779, 0.5831], ["H", "2i", 0.2553, 0.2335, 0.2054], ["H", "2i", 0.3766, 0.7587, 0.8859], ["S", "2i", 0.2848, 0.7705, 0.2808], ["O", "2i", 0.1251, 0.7042, 0.6402], ["O", "2i", 0.1385, 0.294, 0.9134], ["O", "2i", 0.2753, 0.1393, 0.5389], ["O", "2i", 0.2162, 0.8532, 0.8657], ["O", "2i", 0.0903, 0.6323, 0.3426], ["O", "2i", 0.2475, 0.9502, 0.3415], ["O", "2i", 0.2725, 0.8749, 0.1318], ["O", "2i", 0.2964, 0.3584, 0.1264], ["O", "2i", 0.4657, 0.3572, 0.6903]], "relaxed_in": "r²SCAN+rVV10", "starting_structure": "a calculated one from the Materials Project"}, "ground_state": {"method": "r²SCAN+rVV10", "program": "dft", "energy_above_hull_meV_per_atom": 12, "band_gap_eV": 5.79, "magnetic_order": "none"}, "notes_on_the_results": {"notes": ["With 2% less and more volume (steps of 0.02 in ln V), and the shape and atoms relaxed, the pressure changes by +0.48 and −0.44 GPa, which is a bulk modulus of 23.0 GPa. Each 1% of volume changes a by 0.49%, b by 0.31% and c by 0.20%, and the angles too.", "The r²SCAN+rVV10 gap changes by +62 meV when squeezed and by −65 meV when stretched, so dE/d ln V is −3.18 eV and dE/dP is 138.4 meV per GPa.", "The gap stays direct, so the least direct gap has nearly the same slope.", "The remaining notes are on the crystal's structure and ground state.", "The crystal's relaxation moved far from the starting structure.", "Another structure of this formula, a measured one (COD 9007552) in space group P-1 too but with its atoms arranged differently, lies 11 meV per atom below the crystal."]}, "run_times": {"this_property": ["r²SCAN+rVV10 relaxation in a fixed cell, 11 runs (42 atoms, 120 k-points): from 12 s (1 step) to 68 s (6 steps) on 16 vCPUs, summing to 6.3 min.", "r²SCAN+rVV10 single point with band energies, 3 runs (42 atoms, 32 k-points, bands at 36 k-points): 6 to 14 s each on 16 vCPUs, summing to 32 s.", "Together these used 1.8 vCPU-hours."]}}